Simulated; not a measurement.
{"formula": "RbCo2As2", "space_group": "I4/mmm", "property": "plasma frequency and Fermi velocity", "method": {"name": "r²SCAN", "program": "The DFT code and BoltzTraP2 26.3.1", "known_error": "In our tests on 28 metals, its plasma frequencies missed the measured ones by 13% in the median and were mostly too high, most of all in the magnets Fe and FeSn, at 1.7 and 2.6 times the measured."}, "notes": ["BoltzTraP2 interpolated the bands from 525 irreducible k-points. The sums over the Fermi surface are at 300 K, without spin–orbit coupling. The plasma frequency is Drude's, unscreened. All electrons are taken to have one mean free path λ, which isn't calculated. Correlations that make electrons heavier are left out."], "values": {"plasma_frequency_eV": 3.09, "rms_fermi_velocity_1e5_m_per_s": 4.58, "resistivity_times_mean_free_path_1e-16_ohm_m2": 24.3, "lowest_plasma_frequency_eV": 1.3, "highest_plasma_frequency_eV": 3.66, "resistivity_times_mean_free_path_along_best_axis_1e-16_ohm_m2": 17.2, "resistivity_times_mean_free_path_along_worst_axis_1e-16_ohm_m2": 139}, "structure": {"cell": {"a": 3.757, "c": 14.318}, "sites": [["Rb", "2a", 0, 0, 0], ["Co", "4d", 0, 0.5, 0.25], ["As", "4e", 0, 0, 0.3412]], "relaxed_in": "r²SCAN", "starting_structure": "a calculated one from the Materials Project"}, "ground_state": {"method": "r²SCAN", "program": "dft", "energy_above_hull_meV_per_atom": 0, "magnetic_order": "none"}, "notes_on_the_results": {"notes": ["The plasma frequency is 3.66 eV in the ab plane and 1.30 along c, with a root mean square of 3.09. On their own k-mesh, these sums have 0.35 states per eV and atom at the Fermi level.", "The resistivity times λ is 17.2 × 10⁻¹⁶ Ω m² in the ab plane and 139 along c, with a harmonic mean of 24.3."]}, "run_times": {"this_property": ["r²SCAN single point with band energies, 4 runs (5 atoms, 512 k-points): from 7 s (bands at 87 k-points) to 12 s (bands at 180 k-points) on 4 vCPUs (AMD EPYC), summing to 41 s.", "r²SCAN single point with band energies (5 atoms, 512 k-points, bands at 525 k-points): 6 s on 16 vCPUs (AMD EPYC).", "BoltzTraP2, band interpolation and Boltzmann transport, 3 runs (5 atoms, 6 bands): from 4 s (87 irreducible k-points) to 7 s (525 irreducible k-points) on 4 vCPUs (AMD EPYC), summing to 17 s.", "Together these used 5.5 vCPU-minutes."]}}